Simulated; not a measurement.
{"formula": "ZrNi2Al3", "space_group": "P6/mmm", "property": "relaxed structure and formation energy", "method": {"name": "r²SCAN", "program": "dft", "known_error": "On alloys and other crystals with few anions or none in our tests, it missed measured formation enthalpies by 0.05 eV per atom and volumes by 1.5% on average. Its competing phases and elements may have used any of our builds. Put on one zero, their energies agreed within 0.13 meV per atom in nine of ten, but about one magnetic run in fifty ended in another state."}, "notes": ["A learned potential took the relaxation's first steps, and DFT finished it. No distortion of lower symmetry was looked for, except any that an order of spins or orbitals brings, so the crystal may be unstable against one.", "The hull is built from a list of measured and predicted phases of these elements, in the same method. Most of those were relaxed by a learned potential and then loosely by DFT, which in a few left the potential's cell as it was.", "In our tests the cohesive energies of 22 transition metals missed by 0.4 eV per atom on average, and a compound carries its elements' errors in proportion.", "The states at the Fermi level are averaged over about 0.1 eV.", "The formation energy is relative to ω-Zr (lower in r²SCAN than its usual form), ferromagnetic fcc Ni and fcc Al.", "Our list of phases has no other structure of this formula, so none was compared."], "values": {"formation_energy_eV_per_atom": -0.624, "energy_above_hull_meV_per_atom": 56, "cohesive_energy_eV_per_atom": 4.92, "band_gap_eV": 0.0, "states_at_fermi_level_per_eV_per_atom": 0.39, "unenhanced_sommerfeld_coefficient_mJ_per_K2_per_mol_of_atoms": 0.91, "density_g_per_cm3": 5.5, "volume_Å3_per_atom": 14.58, "magnetic_order": "none", "dimensions_of_bonding": 3, "is_polar": false, "nearest_neighbours_Å": {"Ni–Al": 2.44, "Zr–Ni": 2.94}, "neighbours": {"Zr": "6 Ni at 2.94 Å and 12 Al at 3.21 Å", "Ni": "6 Al at 2.44 Å, 3 Ni at 2.94 Å and 3 Zr at 2.94 Å", "Al": "4 Ni at 2.44 Å, 4 Al at 2.54 Å and 4 Zr at 3.21 Å [icosahedron]"}, "shortest_distances_of_other_pairs_Å": {"Zr–Zr": 3.91}, "lowest_mixture_of_other_formulas": [{"formula": "Zr6Ni7Al16", "space_group": "Fm-3m", "share_of_atoms": 0.537, "formation_energy_eV_per_atom": -0.683, "structure_is_from": "the Materials Project"}, {"formula": "NiAl", "space_group": "Pm-3m", "share_of_atoms": 0.296, "formation_energy_eV_per_atom": -0.676, "structure_is_from": "the Materials Project"}, {"formula": "ZrNiAl", "space_group": "P-62m", "share_of_atoms": 0.167, "formation_energy_eV_per_atom": -0.677, "structure_is_from": "the Materials Project"}], "energy_above_that_mixture_meV_per_atom": 56}, "structure": {"cell": {"a": 5.085, "c": 3.905}, "sites": [["Zr", "1a", 0, 0, 0], ["Ni", "2c", "1/3", "2/3", 0], ["Al", "3g", 0.5, 0, 0.5]], "relaxed_in": "r²SCAN", "before_relaxation": {"source": "a calculated one from the Alexandria database", "space_group": "P6/mmm", "cell": {"a": 5.116, "c": 3.945}, "sites": [["Zr", "1a", 0, 0, 0], ["Ni", "2c", "1/3", "2/3", 0], ["Al", "3g", 0.5, 0, 0.5]]}}, "notes_on_the_results": {"notes": ["No lower state came from starting with parallel spins."]}, "run_times": {"relaxation_and_ground_state": ["The learned potential PET-OMat, first guess at the structure, which DFT may not use (6 atoms): 9 s on 4 vCPUs (AMD EPYC).", "r²SCAN single point, 5 runs (6 atoms): from 6 s (441 k-points, light settings) to 9 s (1,300 k-points) on 4 vCPUs (AMD EPYC), summing to 39 s.", "r²SCAN relaxation (6 atoms, 640 k-points, 5 steps): 13 s on 4 vCPUs (AMD EPYC).", "r²SCAN relaxation (6 atoms, 1,300 k-points, 4 steps): 7 s on 16 vCPUs (AMD EPYC).", "r²SCAN single point with band energies (6 atoms, 640 k-points, bands at 213 k-points): 11 s on 4 vCPUs (AMD EPYC).", "Together these used 6.7 vCPU-minutes."]}}